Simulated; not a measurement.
{"formula": "C4H6N6O3", "space_group": "C2/c", "property": "effective masses", "method": {"name": "r²SCAN+rVV10 without spin–orbit coupling or phonons, as the bare bands' conductivity masses, averaged over each edge's carriers at 300 K", "program": "The DFT code and BoltzTraP2 26.3.1"}, "notes": ["A carrier's mass is the harmonic mean over directions.", "The distance to the next band is the least at one k-point, among the states within 0.1 eV of the edge.", "A density-of-states mass gives the effective density of states at 300 K, and can lie under the conductivity mass where a band isn't parabolic.", "Values are capped at 50 mₑ. A heavier mass is only rough, and the interpolation's noise can make it far too light.", "Coordinates of k are in the reciprocal axes of the conventional cell.", "The remaining notes are on the crystal's structure and ground state.", "In a crystal of molecules, the gap in r²SCAN+rVV10 was typically 35 to 45% narrower than by G₀W₀ in our tests."], "values": {"electron_mass_mₑ": 32, "electron_masses_by_direction_mₑ": {"at 11° from a": 22, "along b": 34, "at 11° from the normal to the ab plane": "over 50"}, "electron_density_of_states_mass_mₑ": 19, "effective_density_of_conduction_states_at_300_K_per_cm3": 2.2e+21, "conduction_bottom_at": "near k = (0.01, 0, −0.27)", "distance_to_the_next_conduction_band_eV": 0.0, "hole_mass_mₑ": 5.8, "hole_masses_by_direction_mₑ": {"at 16° from a": 2.6, "along b": 10, "at 16° from the normal to the ab plane": 36}, "hole_density_of_states_mass_mₑ": 11, "effective_density_of_valence_states_at_300_K_per_cm3": 9.3e+20, "valence_top_at": "Γ", "distance_to_the_next_valence_band_eV": 0.0}, "structure": {"cell": {"a": 12.711, "b": 8.896, "c": 6.804, "beta": 114.67}, "sites": [["C", "8f", 0.054, 0.126, 0.2401], ["C", "8f", 0.1203, 0.2455, 0.1958], ["H", "8f", 0.0698, 0.4596, 0.4623], ["H", "8f", 0.2266, 0.202, 0.8134], ["H", "8f", 0.2327, 0.3836, 0.7201], ["O", "4e", 0, 0.8992, 0.25], ["O", "8f", 0.1282, 0.4617, 0.0393], ["N", "8f", 0.0623, 0.3659, 0.1073], ["N", "8f", 0.0855, 0.0138, 0.7377], ["N", "8f", 0.2298, 0.2177, 0.2269]], "relaxed_in": "r²SCAN+rVV10", "starting_structure": "a measured one from the Crystallography Open Database"}, "ground_state": {"method": "r²SCAN+rVV10", "program": "dft", "energy_above_hull_meV_per_atom": 453, "magnetic_order": "none"}, "notes_on_the_results": {"notes": ["The conduction band comes within 0.02 eV of its bottom at Γ too.", "Electrons, whose edge lies at a point near k = (0.01, 0, −0.27): 22.0 mₑ at 11° from a, 33.8 along b and 53 at 11° from the normal to the ab plane, with a harmonic mean of 31.9. Their band comes within 0.02 eV of that edge at Γ, where the gap counts as direct. Their density-of-states mass, with all bands and valleys, is 19.5 mₑ. At the edge's own wavevector, the next band lies 0.07 eV higher. Among the states within 0.1 eV of the edge, that vertical distance falls to zero.", "The remaining notes are on the crystal's structure and ground state.", "Its volume ends 6% smaller than in the measured structure from which it began. The calculation leaves out thermal and zero-point expansion."], "on_the_method": {"known_error": "We have no test on crystals of molecules or on bands as narrow as its electrons' and holes', whose masses depend strongly on the functional, and whose real carriers often hop as small polarons."}}, "run_times": {"this_property": ["r²SCAN+rVV10 single point with band energies, 7 runs (38 atoms, 30 k-points): from 6 s (bands at 48 k-points) to 21 s (bands at 320 k-points) on 16 vCPUs (AMD EPYC), summing to 99 s.", "BoltzTraP2, band interpolation and Boltzmann transport (38 atoms, 6 bands, 617 irreducible k-points): 27 s on 4 vCPUs (AMD EPYC).", "Together these used 28 vCPU-minutes."]}}